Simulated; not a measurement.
{"material": "amorphous SiO₂/largely crystalline HfO₂ with an oxide layer of 50% La and 50% U", "family": "dipole layers between amorphous silica and largely crystalline hafnia", "design": {"dopant": "U", "codopant": "La", "share": 50}, "added_cations_1e14_per_cm2": {"La": 3.63, "U": 3.63}, "method": "Learned potentials made this structure. NEP89 quenched the two films, and PET-MAD relaxed them, and then, with every mass set to 25 u, melted the middle of the stack at 5000 K, held it at 3200 K for 4.5 ps, cooled it to 1400 K in 9 ps and then to 100 K, and relaxed it. r²SCAN in our DFT code at 500 eV (PAW, Γ point, dipole correction) then relaxed it for up to 12 steps, towards 0.12 eV/Å. Atoms tagged 0 stayed where the potentials put them, and those tagged 2 moved as one body. The undoped stacks' and crystalline oxides' values were calculated beforehand in our DFT code, with the same PAW files. A threshold shift is the vacuum step of a blank, which is the same stack with a layer of HfO₂, less this stack's.", "check_against_measurements": {"summary": "This method missed its check against measured shifts twice. At first, against the stack with no layer, only three of La, Al, Y, Mg and Sc had the right sign, where four were asked. The blank was brought in after that, and Ti, Ta, Sr and three lanthanides were tried, the last with Y standing in for them in the melt. Differences between layers were then 0.32 V off (root mean square), where 0.25 was allowed and predicting no change gives 0.44. Against the blank, ten of the 11 shifts were too negative, and two of the three measured as positive weren't reproduced. The most negative shift was about twice the largest reported for it, and for the four new elements with negative measured shifts, differences were no better than predicting none. So the check supports a large change's direction, and not its size. Most measured doses are unknown, and two values are inferred from abstracts. The other elements, and the gap, thickness and energy, are unchecked.", "properties": {"threshold shift": {"bar": "missed, with differences between layers 0.32 V off, where 0.25 was allowed and predicting no change gives 0.44, and two of three measured positive shifts not reproduced", "least_change_taken_as_resolved": "0.75 V"}}}, "limits": "There is no silicon channel, gate metal or fixed charge, and the layer was put at the interface by hand. The potentials have no explicit long-range electrostatics. PET-MAD's energies favour large dipoles more than r²SCAN's do, so it probably exaggerates differences between layers. The slab's free faces can set its gap. The melt's height is fixed by an assumed volume for each oxide, which the added thickness mostly repeats.", "zero_of_the_shifts": "The blank only adds HfO₂ to HfO₂, which should shift nothing, yet its vacuum step lies 0.26 ± 0.05 V from that of the stack with no layer, for an unknown cause. So the zero of these shifts is unsure by about that much, and those from the blank were mostly more negative than the measured ones.", "cells": 125, "threshold_shift_V": {"mean": -0.339, "standard_error": 0.064}, "added_thickness_angstrom": {"mean": 3.497, "standard_error": 0.023}, "slab_gap_r2SCAN_plus_HSE06_opening_eV": {"mean": 2.892, "standard_error": 0.061}, "energy_per_cation_from_crystalline_oxide_eV": {"mean": -0.248, "standard_error": 0.031}, "single_cells_shifts_V": [0.49, 0.16, -0.81, -0.9, 0.08, -0.07, -0.35, -1.33, 0.04, -0.34, 0.18, -0.97, -0.57, -1.72, -0.21, 0.03, -1.53, 0.1, 1.01, 0.59, -0.71, -0.23, 0.16, -0.01, -0.25, 0.91, -1.23, -1.13, -1.36, -0.11, -0.78, -2.41, -1.19, 0.33, -0.7, -0.67, -0.07, -0.31, 0.61, -0.76, -0.1, -0.4, -0.6, -1.46, 0.27, 0.69, 0.05, -0.03, -0.88, -1.9, 0.07, -0.65, 0.48, -0.25, -0.93, -0.97, -1.6, -0.94, -0.65, -1.29, -0.63, 0.51, -0.55, 0.81, 1.22, -0.74, -0.27, -0.09, -1.4, -0.09, 0.02, 0.4, 0.0, -1.16, -0.35, -0.39, -1.62, 0.65, -1.46, 0.23, -0.01, 0.51, 0.2, -0.43, 0.39, -0.12, -0.71, -0.21, -1.18, -0.01, 1.44, 0.44, -0.17, 0.62, -1.02, -0.55, -0.84, -0.92, 0.49, -1.07, 0.17, -0.97, 0.15, -0.18, -0.53, 0.16, -0.52, -1.16, -0.74, -0.24, -0.3, 0.52, -0.28, -0.61, -0.52, -0.74, -0.74, -0.54, -0.18, 1.1, -2.02, 0.59, -0.3, 0.37, 0.31], "report": "Means over 125 cells, each ± its standard error. Of its oxygens, 37% also bind Si and 49% Hf. Its depths have a standard deviation of 2.4 Å.\nU: effective coordination number 4.5, with U–O bonds of 2.02 Å. Of its oxygens, 21% also bind Si and 51% Hf. Its depths have a standard deviation of 2.1 Å.\nAgainst the stack with no layer, Si–O–Si bridges change by −1.9 ± 0.2 a cell, and oxygens on just one Si by +3.9 ± 0.4. Against the blank, whose HfO₂ itself opens about two bridges, they change by +0.2 ± 0.2 and −0.2 ± 0.4.\nThickness added to the stack with no layer: +3.50 ± 0.02 Å. The melt was held 3.52 Å taller, by an assumed 48.5 Å³ for each added cation with its oxygen, so this thickness mostly repeats an input.\nGap of the whole slab: 2.89 ± 0.06 eV, against 5.09 in the blank. It is r²SCAN's mean of 1.49 eV, plus the 1.40 eV that HSE06 adds in 4 of the cells.\nIn r²SCAN the highest filled state lies 93% on O, with 38% in the two unmelted outer layers. In r²SCAN the lowest empty state lies 89% on U, 10% on O, with 0% in the two unmelted outer layers. A state's shares are as our DFT code divides it among the atoms, and another division would give other shares.\nEnergy to take in a cation from La₂O₃ (space group 164, relaxed in r²SCAN in VASP) and UO₃ (space group 19, relaxed in r²SCAN in VASP): −0.25 ± 0.03 eV. It includes what the fast quench leaves in the glass.\nr²SCAN's root mean square force on the melted atoms was 0.33 eV/Å before it relaxed them. The largest force left in a cell has a median of 0.11 eV/Å, and is at most 2.42.", "run_times": ["melt and quench of 2 cells with the learned potential PET-MAD, 64 runs (170 atoms): 2,102 to 7,234 s each on 4 vCPUs (AMD EPYC, Intel Xeon).", "r²SCAN relaxation in our DFT code, 128 runs (170 atoms): 391 to 4,549 s each on 16 vCPUs (AMD EPYC, Intel Xeon).", "HSE06 single point in our DFT code, 4 runs (170 atoms): 601 to 2,364 s each on 16 vCPUs (AMD EPYC, Intel Xeon)."]}